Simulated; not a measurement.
{"series": "A free film of a compound in the phase monoclinic (P2₁/c) with (-101) faces, 8 layers of cations thick, at its crystal's own lattice, bare", "what_changes": "the compound", "about": "These values are gathered from the members' own records, and the series may have further members that aren't given here. A pair of members is compared in the methods that have both. The methods disagree on it if two put it in opposite orders, each by more than any stated margin, and it's otherwise too close to tell if one is within that margin. Signs are counted likewise. A percentage is null where the mean size is within the margin. Agreement between methods doesn't show that they're right.", "quantities": [{"quantity": "the mean surface energy of its two faces, in J/m²", "methods_and_checks": ["Single points, in VASP unless another code is named, on r²SCAN+rVV10 structures that the learned potential PET-MAD searched, at 0 K with static nuclei. One-shot HSE06 is HSE06's energy and levels on r²SCAN+rVV10's orbitals, without self-consistency. r²SCAN+rVV10's bare surface energies, as means over Wulff shapes, against 17 measured on oxides, nearly all by calorimetry on powders: 28% off on average (our mark is 25%), and 7 are too large in size; the changes between them are 79% off (mark 50%), and 37 of 49 go the right way. This missed our marks. The measurements disagree too: monoclinic ZrO2 has 3.45 J/m² by its heat of solution (Radha et al., 2009), and 1.93 by that of adsorbing water (Drazin and Castro, 2015). r²SCAN+rVV10's shifts of the outer atoms, against 18 from diffraction on TiO2, Al2O3, MgO and ZnO: 64% off on average (our mark is 40%), and 12 are too large in size; 16 of 18 have the right sign. This missed our marks. A search with twice the effort, from another seed, found a lower form, by over 0.02 J/m², in 0 of 40 bare films that keep their phase. The largest gain was 0.00 J/m², or 0% of their mean surface energy. The records give the forms so found, but a film with no such start may have missed as much."], "members": [{"member": "HfO2", "r²SCAN+rVV10": 1.85, "r²SCAN": 1.616, "PBEsol": 1.496, "LDA": 1.713, "one-shot HSE06": 1.473, "HSE06": 1.467}, {"member": "ZrO2", "r²SCAN+rVV10": 1.654, "r²SCAN": 1.465, "PBEsol": 1.342, "LDA": 1.517, "one-shot HSE06": 1.367, "HSE06": 1.367}, {"member": "Hf0.5Zr0.5O2", "r²SCAN+rVV10": 1.726, "r²SCAN": 1.528, "PBEsol": 1.403, "LDA": 1.578, "one-shot HSE06": 1.414, "HSE06": 1.411}], "agreement": {"margin": 0.02, "all methods": {"on_each_member's_sign": {"agree": 3, "disagree": 0}, "on_each_pair's_order": {"agree": 3, "disagree": 0}}, "r²SCAN against r²SCAN+rVV10": {"on_each_member's_sign": {"agree": 3, "disagree": 0}, "on_each_pair's_order": {"agree": 3, "disagree": 0}, "mean_difference": -0.207, "mean_absolute_difference_as_percent_of_the_mean_size": 11.9, "mean_absolute_difference_in_changes_between_members_as_percent_of_their_mean_size": 23.0}, "PBEsol against r²SCAN+rVV10": {"on_each_member's_sign": {"agree": 3, "disagree": 0}, "on_each_pair's_order": {"agree": 3, "disagree": 0}, "mean_difference": -0.33, "mean_absolute_difference_as_percent_of_the_mean_size": 18.9, "mean_absolute_difference_in_changes_between_members_as_percent_of_their_mean_size": 21.4}, "LDA against r²SCAN+rVV10": {"on_each_member's_sign": {"agree": 3, "disagree": 0}, "on_each_pair's_order": {"agree": 3, "disagree": 0}, "mean_difference": -0.141, "mean_absolute_difference_as_percent_of_the_mean_size": 8.1, "mean_absolute_difference_in_changes_between_members_as_percent_of_their_mean_size": 5.6}, "one-shot HSE06 against r²SCAN+rVV10": {"on_each_member's_sign": {"agree": 3, "disagree": 0}, "on_each_pair's_order": {"agree": 3, "disagree": 0}, "mean_difference": -0.325, "mean_absolute_difference_as_percent_of_the_mean_size": 18.7, "mean_absolute_difference_in_changes_between_members_as_percent_of_their_mean_size": 45.9}, "HSE06 against r²SCAN+rVV10": {"on_each_member's_sign": {"agree": 3, "disagree": 0}, "on_each_pair's_order": {"agree": 3, "disagree": 0}, "mean_difference": -0.328, "mean_absolute_difference_as_percent_of_the_mean_size": 18.8, "mean_absolute_difference_in_changes_between_members_as_percent_of_their_mean_size": 49.0}}}, {"quantity": "the film's energy over the compound's usual crystal, in meV per cation", "methods_and_checks": ["Single points, in VASP unless another code is named, on r²SCAN+rVV10 structures that the learned potential PET-MAD searched, at 0 K with static nuclei. One-shot HSE06 is HSE06's energy and levels on r²SCAN+rVV10's orbitals, without self-consistency. r²SCAN+rVV10's bare surface energies, as means over Wulff shapes, against 17 measured on oxides, nearly all by calorimetry on powders: 28% off on average (our mark is 25%), and 7 are too large in size; the changes between them are 79% off (mark 50%), and 37 of 49 go the right way. This missed our marks. The measurements disagree too: monoclinic ZrO2 has 3.45 J/m² by its heat of solution (Radha et al., 2009), and 1.93 by that of adsorbing water (Drazin and Castro, 2015). r²SCAN+rVV10's shifts of the outer atoms, against 18 from diffraction on TiO2, Al2O3, MgO and ZnO: 64% off on average (our mark is 40%), and 12 are too large in size; 16 of 18 have the right sign. This missed our marks. A search with twice the effort, from another seed, found a lower form, by over 0.02 J/m², in 0 of 40 bare films that keep their phase. The largest gain was 0.00 J/m², or 0% of their mean surface energy. The records give the forms so found, but a film with no such start may have missed as much."], "members": [{"member": "HfO2", "r²SCAN+rVV10": 500.7, "r²SCAN": 437.3, "PBEsol": 404.7, "LDA": 463.7, "one-shot HSE06": 398.5, "HSE06": 397.1}, {"member": "ZrO2", "r²SCAN+rVV10": 456.6, "r²SCAN": 404.5, "PBEsol": 370.3, "LDA": 418.7, "one-shot HSE06": 377.4, "HSE06": 377.2}, {"member": "Hf0.5Zr0.5O2", "r²SCAN+rVV10": 471.9, "r²SCAN": 417.6, "PBEsol": 383.5, "LDA": 431.4, "one-shot HSE06": 386.6, "HSE06": 385.6}], "agreement": {"margin": 3.0, "all methods": {"on_each_member's_sign": {"agree": 3, "disagree": 0}, "on_each_pair's_order": {"agree": 3, "disagree": 0}}, "r²SCAN against r²SCAN+rVV10": {"on_each_member's_sign": {"agree": 3, "disagree": 0}, "on_each_pair's_order": {"agree": 3, "disagree": 0}, "mean_difference": -56.6, "mean_absolute_difference_as_percent_of_the_mean_size": 11.9, "mean_absolute_difference_in_changes_between_members_as_percent_of_their_mean_size": 25.6}, "PBEsol against r²SCAN+rVV10": {"on_each_member's_sign": {"agree": 3, "disagree": 0}, "on_each_pair's_order": {"agree": 3, "disagree": 0}, "mean_difference": -90.2, "mean_absolute_difference_as_percent_of_the_mean_size": 18.9, "mean_absolute_difference_in_changes_between_members_as_percent_of_their_mean_size": 22.0}, "LDA against r²SCAN+rVV10": {"on_each_member's_sign": {"agree": 3, "disagree": 0}, "on_each_pair's_order": {"agree": 3, "disagree": 0}, "mean_difference": -38.5, "mean_absolute_difference_as_percent_of_the_mean_size": 8.1, "mean_absolute_difference_in_changes_between_members_as_percent_of_their_mean_size": 7.9}, "one-shot HSE06 against r²SCAN+rVV10": {"on_each_member's_sign": {"agree": 3, "disagree": 0}, "on_each_pair's_order": {"agree": 3, "disagree": 0}, "mean_difference": -88.9, "mean_absolute_difference_as_percent_of_the_mean_size": 18.7, "mean_absolute_difference_in_changes_between_members_as_percent_of_their_mean_size": 52.2}, "HSE06 against r²SCAN+rVV10": {"on_each_member's_sign": {"agree": 3, "disagree": 0}, "on_each_pair's_order": {"agree": 3, "disagree": 0}, "mean_difference": -89.8, "mean_absolute_difference_as_percent_of_the_mean_size": 18.8, "mean_absolute_difference_in_changes_between_members_as_percent_of_their_mean_size": 54.9}}}, {"quantity": "the film's gap, in eV", "methods_and_checks": ["Single points, in VASP unless another code is named, on r²SCAN+rVV10 structures that the learned potential PET-MAD searched, at 0 K with static nuclei. One-shot HSE06 is HSE06's energy and levels on r²SCAN+rVV10's orbitals, without self-consistency. The crystals' ionisation energies in HSE06, one-shot or self-consistent, against 9 from photoemission on oxides and GaN: 7% off on average (our mark is 10%), and 3 are too large in size; the changes between them are 71% off (mark 50%), and 24 of 27 go the right way. This missed our marks. A search with twice the effort, from another seed, found a lower form, by over 0.02 J/m², in 0 of 40 bare films that keep their phase. The largest gain was 0.00 J/m², or 0% of their mean surface energy. The records give the forms so found, but a film with no such start may have missed as much. One-shot gaps are wider than self-consistent ones by 10% in TiO2, 32% in CeO2, and within 5% of them in our other compounds that had both."], "members": [{"member": "HfO2", "r²SCAN+rVV10": 4.52, "one-shot HSE06": 5.73, "HSE06": 5.61}, {"member": "ZrO2", "r²SCAN+rVV10": 4.35, "one-shot HSE06": 5.55, "HSE06": 5.44}, {"member": "Hf0.5Zr0.5O2", "r²SCAN+rVV10": 4.6, "one-shot HSE06": 5.81, "HSE06": 5.71}], "agreement": {"margin": 0.05, "all methods": {"on_each_member's_sign": {"agree": 3, "disagree": 0}, "on_each_pair's_order": {"agree": 3, "disagree": 0}}, "one-shot HSE06 against r²SCAN+rVV10": {"on_each_member's_sign": {"agree": 3, "disagree": 0}, "on_each_pair's_order": {"agree": 3, "disagree": 0}, "mean_difference": 1.21, "mean_absolute_difference_as_percent_of_the_mean_size": 26.9, "mean_absolute_difference_in_changes_between_members_as_percent_of_their_mean_size": 4.0}, "HSE06 against r²SCAN+rVV10": {"on_each_member's_sign": {"agree": 3, "disagree": 0}, "on_each_pair's_order": {"agree": 3, "disagree": 0}, "mean_difference": 1.1, "mean_absolute_difference_as_percent_of_the_mean_size": 24.4, "mean_absolute_difference_in_changes_between_members_as_percent_of_their_mean_size": 8.0}}}, {"quantity": "the crystal's ionisation energy through the film's faces, as their mean, in eV", "methods_and_checks": ["Single points, in VASP unless another code is named, on r²SCAN+rVV10 structures that the learned potential PET-MAD searched, at 0 K with static nuclei. One-shot HSE06 is HSE06's energy and levels on r²SCAN+rVV10's orbitals, without self-consistency. The crystals' ionisation energies in HSE06, one-shot or self-consistent, against 9 from photoemission on oxides and GaN: 7% off on average (our mark is 10%), and 3 are too large in size; the changes between them are 71% off (mark 50%), and 24 of 27 go the right way. This missed our marks. A search with twice the effort, from another seed, found a lower form, by over 0.02 J/m², in 0 of 40 bare films that keep their phase. The largest gain was 0.00 J/m², or 0% of their mean surface energy. The records give the forms so found, but a film with no such start may have missed as much. One-shot gaps are wider than self-consistent ones by 10% in TiO2, 32% in CeO2, and within 5% of them in our other compounds that had both."], "members": [{"member": "HfO2", "r²SCAN+rVV10": 7.04, "one-shot HSE06": 7.78, "HSE06": 7.74}, {"member": "ZrO2", "r²SCAN+rVV10": 6.67, "one-shot HSE06": 7.41, "HSE06": 7.34}, {"member": "Hf0.5Zr0.5O2", "r²SCAN+rVV10": 6.7, "one-shot HSE06": 7.44, "HSE06": 7.37}], "agreement": {"margin": 0.05, "all methods": {"on_each_member's_sign": {"agree": 3, "disagree": 0}, "on_each_pair's_order": {"agree": 2, "disagree": 0, "too_close_to_tell": 1}}, "one-shot HSE06 against r²SCAN+rVV10": {"on_each_member's_sign": {"agree": 3, "disagree": 0}, "on_each_pair's_order": {"agree": 2, "disagree": 0, "too_close_to_tell": 1}, "mean_difference": 0.74, "mean_absolute_difference_as_percent_of_the_mean_size": 10.9, "mean_absolute_difference_in_changes_between_members_as_percent_of_their_mean_size": 0.0}, "HSE06 against r²SCAN+rVV10": {"on_each_member's_sign": {"agree": 3, "disagree": 0}, "on_each_pair's_order": {"agree": 2, "disagree": 0, "too_close_to_tell": 1}, "mean_difference": 0.68, "mean_absolute_difference_as_percent_of_the_mean_size": 10.0, "mean_absolute_difference_in_changes_between_members_as_percent_of_their_mean_size": 8.1}}}, {"quantity": "the mean surface stress, in N/m", "methods_and_checks": ["Single points, in VASP unless another code is named, on r²SCAN+rVV10 structures that the learned potential PET-MAD searched, at 0 K with static nuclei. One-shot HSE06 is HSE06's energy and levels on r²SCAN+rVV10's orbitals, without self-consistency. It hasn't been checked against measurements. A search with twice the effort, from another seed, found a lower form, by over 0.02 J/m², in 0 of 40 bare films that keep their phase. The largest gain was 0.00 J/m², or 0% of their mean surface energy. The records give the forms so found, but a film with no such start may have missed as much."], "members": [{"member": "HfO2", "r²SCAN+rVV10": 1.65}, {"member": "ZrO2", "r²SCAN+rVV10": -0.98}, {"member": "Hf0.5Zr0.5O2", "r²SCAN+rVV10": -0.92}]}]}